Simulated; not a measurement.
{"formula": "CuSb2F12", "space_group": "P-1", "property": "lattice thermal conductivity", "of": {"temperature_K": 300}, "method": {"name": "the phonons' Boltzmann equation with three-phonon, four-phonon and isotope scattering but none by spins, and wave-like tunnelling between branches, on forces from r²SCAN+rVV10", "program": "The DFT code, phono3py 4.13 and FourPhonon 1.3, with our own scripts for the force constants", "known_error": "In our test of r²SCAN+rVV10 near 300 K on 14 crystals of layers or chains, and none of molecules, it was typically a factor of 1.4 from the measured value, and mostly too high. None of those was a metal or a magnet, or held hydrogen."}, "notes": ["The crystal is taken as perfectly ordered, and any mixing of its elements on one kind of site, as in a solid solution, would usually lower the conductivity, and greatly if their masses differ widely.", "The conductivity is a mean over directions, for the perfect lattice as it is at 0 K, whether or not that survives to this temperature.", "The force constants were fitted to the forces in 70 randomly displaced supercells, with Born charges found by perturbation theory with PBEsol+U, on the crystal as relaxed in that, with a U of 7 eV on Cu.", "The forces are those of the antiferromagnetic state that was calculated, at 0 K. Heat that the spins carry is left out, and so is their scattering of phonons. That scattering would lower the lattice's part, above all where the spins are disordered. In our test at 300 K, MnF₂, MnO and MnTe, and NiO and Fe₂O₃ with a U, came out at 0.7 to 1.4 times their measured conductivities, but Cr₂O₃ at 3.4 times.", "The strongest bonds set the cubic forces' share, which says little of a loosely held atom.", "The carriers' medians are weighted by the heat that each mode carries, and that of the free path needn't be the product of the other two. These medians follow whichever modes still carry the heat, so more scattering can raise them.", "Branches are counted from the lowest at each wavevector.", "The phonons' mesh has 495 wavevectors, and a listed mode's share of the heat is that of all its equivalent wavevectors together. The modes nearest Γ also stand for the longer waves that the mesh misses, so their shares, and those of the lowest frequencies, depend on the mesh. The four-phonon rates are sampled at random, so the lifetime and share of a mode that is scattered mostly that way can be far off.", "Tunnelling between branches is in the conductivity, and is left out of the shares of the heat and of the medians.", "An element's sites are numbered in the order in which the structure lists them.", "The heat capacity and the diffusivity too are the vibrations' alone.", "Wavevectors q are in the reciprocal axes of the conventional cell.", "The values leave out spin–orbit coupling.", "The remaining notes are on the crystal's structure and ground state.", "Without a U, the gap in r²SCAN+rVV10 of a compound with moments on an open d shell can be several times too narrow.", "r²SCAN+rVV10 can choose the wrong magnetic order, or give one to a crystal that really has none."], "caution": "Some of these results are doubtful; see the notes after them.", "values": {"conductivity_W_per_m_K": 1.5, "conductivity_by_axis_W_per_m_K": {"a": null, "b": 2.1, "c": null}, "principal_conductivities_W_per_m_K": [null, null, 2.1], "isotopically_pure_conductivity_W_per_m_K": 1.5, "conductivity_in_100_nm_grains_W_per_m_K": 1.4, "frequency_below_which_heat_is_carried_in_100_nm_grains_cm-1": {"50%": 52, "90%": 220}, "percent_of_heat_by_the_lowest_three_branches_in_100_nm_grains": 70, "lattice_thermal_diffusivity_mm2_per_s": 0.57, "isochoric_heat_capacity_MJ_per_m3_K": 2.64, "heat_carriers": {"median_free_path_nm": 7.8, "median_speed_km_per_s": 1.8, "median_lifetime_ps": 3.9, "percent_of_heat_capacity_that_carries_half_the_heat": 1.6}, "frequency_below_which_heat_is_carried_cm-1": {"50%": 46, "90%": 199}, "percent_of_heat_by_frequency_cm-1": {"0 to 50": 53, "50 to 100": 30, "100 to 150": 5, "150 to 200": 3, "200 to 250": 3, "250 to 300": 2, "over 300": 4}, "percent_of_heat_by_branch": {"1": 24, "2": 26, "3": 23, "4": 4, "5": 3, "6": 2, "7 to 45": 18}, "modes_that_carry_the_most_heat": [{"branch": 3, "at": "q = (0, 1/9, 0)", "equivalent_wavevectors": 2, "frequency_cm-1": 32, "speed_km_per_s": 4.0, "lifetime_ps": 11, "percent_of_heat": 2.2}, {"branch": 3, "at": "q = (1/11, 1/9, 0)", "equivalent_wavevectors": 2, "frequency_cm-1": 28, "speed_km_per_s": 3.6, "lifetime_ps": 12, "percent_of_heat": 2.0}, {"branch": 1, "at": "q = (1/11, 0, 0)", "equivalent_wavevectors": 2, "frequency_cm-1": 11, "speed_km_per_s": 2.2, "lifetime_ps": 32, "percent_of_heat": 1.9}, {"branch": 3, "at": "q = (1/11, 0, 0)", "equivalent_wavevectors": 2, "frequency_cm-1": 21, "speed_km_per_s": 3.0, "lifetime_ps": 15, "percent_of_heat": 1.6}, {"branch": 2, "at": "q = (1/11, 1/9, 0)", "equivalent_wavevectors": 2, "frequency_cm-1": 18, "speed_km_per_s": 2.3, "lifetime_ps": 17, "percent_of_heat": 1.2}, {"branch": 2, "at": "q = (1/11, 0, 0)", "equivalent_wavevectors": 2, "frequency_cm-1": 13, "speed_km_per_s": 2.2, "lifetime_ps": 20, "percent_of_heat": 1.2}, {"branch": 3, "at": "q = (0, 1/9, 1/5)", "equivalent_wavevectors": 2, "frequency_cm-1": 36, "speed_km_per_s": 3.8, "lifetime_ps": 6.0, "percent_of_heat": 1.1}, {"branch": 2, "at": "q = (0, 1/9, 0)", "equivalent_wavevectors": 2, "frequency_cm-1": 16, "speed_km_per_s": 2.1, "lifetime_ps": 18, "percent_of_heat": 1.0}], "heat_capacity_weighted_anharmonic_linewidth_percent_of_frequency": 3.7, "cubic_forces_at_classical_thermal_displacements_percent_of_harmonic": 17, "four_phonon_percent_of_heat_carrying_phonons_scattering": 17, "tunnelling_percent_of_conductivity": 19}, "structure": {"cell": {"a": 4.925, "b": 5.277, "c": 8.494, "alpha": 75.34, "beta": 88.61, "gamma": 63.9}, "sites": [["Cu", "1a", 0, 0, 0], ["Sb", "2i", 0.2257, 0.5126, 0.7313], ["F", "2i", 0.1914, 0.2591, 0.2783], ["F", "2i", 0.1915, 0.2524, 0.9382], ["F", "2i", 0.1945, 0.2552, 0.6271], ["F", "2i", 0.2644, 0.7372, 0.8751], ["F", "2i", 0.2952, 0.7491, 0.5501], ["F", "2i", 0.3502, 0.7251, 0.2062]], "relaxed_in": "r²SCAN+rVV10", "starting_structure": "a guess, made by putting other elements into another crystal's structure, and relaxing or resizing it with learned potentials"}, "ground_state": {"method": "r²SCAN+rVV10", "program": "dft", "energy_above_hull_meV_per_atom": 0, "magnetic_order": "antiferromagnetic"}, "notes_on_the_results": {"notes": ["The direction of the lowest principal value lies 12° from the normal to a and b.", "The lowest value by direction isn't settled, since much of it is tunnelling between modes, which this method overestimates across weakly bound layers or chains. So only the highest counts as a value.", "The conductivity would be 21% higher without four-phonon scattering, and 1% lower in the relaxation-time approximation.", "Our own correction for the longest sound waves, which phono3py's mesh samples poorly, gives 9% of the conductivity.", "The grains' walls are taken to scatter every phonon. The conductivity in grains includes 0.29 W/(m K) of tunnelling, which was calculated again with the walls' scattering added to the modes' widths.", "Tunnelling isn't calculated again for the mean values without four-phonon scattering and with one isotope of each element, but is held at 0.28 W/(m K).", "By the fitted force constants, the lowest optical mode at Γ is 66 cm⁻¹, with 52% of its kinetic energy on F (14% on F1) and 48% on Sb; and the lowest mode of the waves that double the cell, at q = (0, 0, 1/2), is 30 cm⁻¹, moving the atoms mostly along b, with 44% of its kinetic energy on Sb, 41% on F and 15% on Cu. Under 40 cm⁻¹ the fit can be off by tens of cm⁻¹, and can hide a weak instability. A mode can be low because its atoms are heavy, so these shares needn't show which atom is held most loosely.", "A separate calculation of its harmonic spectrum, by frozen waves, found no imaginary mode at its own wavevectors."]}, "run_times": {"this_property": ["Drawing of randomly displaced supercells: 3 s on 4 vCPUs (AMD EPYC).", "r²SCAN+rVV10 single point, 74 runs (spin-polarised): from 26 s (90 atoms, 2×2×2 k-mesh) to 3.2 min (150 atoms, 9 k-points) on 16 vCPUs (AMD EPYC), summing to 84 min.", "PBEsol+U single point, 2 runs (30 atoms, 24 k-points, spin-polarised): 9 to 11 s each on 16 vCPUs (AMD EPYC).", "PBEsol+U search for the lowest filling of the orbitals (30 atoms, 8 k-points, spin-polarised, light settings): 86 s on 4 vCPUs (AMD EPYC).", "PBEsol+U relaxation, 3 runs (30 atoms, spin-polarised): from 17 s (24 k-points, 2 steps) to 41 s (108 k-points, 2 steps) on 16 vCPUs (AMD EPYC), summing to 90 s.", "PBEsol+U single point with band energies, 2 runs (30 atoms, 108 k-points, spin-polarised): 39 s (bands at 14 k-points) and 54 s (bands at 68 k-points) on 16 vCPUs (AMD EPYC).", "PBEsol+U DFPT permittivity and Born charges with their ground state (30 atoms, 40 k-points, further k-points of its own for the field's response, spin-polarised): 2.7 min on 16 vCPUs (AMD EPYC).", "phono3py and FourPhonon, phonon Boltzmann transport with three-phonon scattering and randomly sampled four-phonon processes, after a fit of force constants to given forces (15 atoms, 495 three-phonon q-points): 7.8 min on 16 vCPUs (Intel Xeon).", "Together these used 26 vCPU-hours."]}}